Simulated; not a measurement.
{"subject": "Diffusion of one Zr adatom at a B step (with a triangular microfacet) of Au(111)", "series": ["Adatoms at a B step (with a triangular microfacet) of Au(111), in which the adatom changes", "Zr adatoms at a B step (with a triangular microfacet) of metals' close-packed faces, in which the substrate's metal changes"], "substrate": "The cell has Au₉₆ and one adatom, in 11.60 × 13.60 Å at 90°, and is 25.6 Å high. It was cut from the fcc crystal (a = 4.101 Å in r²SCAN+rVV10), with close-packed rows along x, and its lowest 48 atoms are held. The slab is the vicinal (3 3 2) face, whose straight steps have no kinks and lie only five or six rows apart. The clean slab was relaxed in each semilocal method, also from one random shake, which found nothing lower by over 0.02 eV. No other reconstruction was tried, whatever the real face does.", "method": {"r²SCAN+rVV10": "Plane-wave PAW in the DFT code, with a cutoff of 450 eV (the middle of a smooth one), 3 × 3 k-points centred on Γ, Gaussian smearing of 0.15 eV extrapolated to zero, and a dipole correction. Spin is collinear, with a free moment. Each site and saddle is converged to 0.03 eV/Å on DFT's own forces, and each saddle's DFT curvature along its path is negative or nearly zero, unless a doubt says otherwise. Forces had an SCF tolerance of 1e-6 eV an atom, which is looser than the default. Each energy had the default, and the program's search for lower electronic states.", "PBEsol": "Converged in the same way at its own lattice constant (-0.4%), with a cutoff of 420 eV. Its points began at r²SCAN+rVV10's, and it had no search of its own for other sites or paths.", "RPBE": "Converged in the same way at its own lattice constant (+2.4%), with a cutoff of 420 eV. Its points began at r²SCAN+rVV10's, and it had no search of its own for other sites or paths.", "search": "The learned potential PET-MAD-S v1.6.0, corrected to this case's 34 r²SCAN+rVV10 points, proposed the structures. From 19 unlike places it found 3 sites and traced 3 paths between sites. Exchange with the surface's atoms isn't covered. Every energy here is DFT's, but which sites a saddle joins, and the stability of each point in other directions, rest on that corrected potential.", "left_out": "The energies have no zero-point or thermal part, and no spin–orbit coupling. The cell is neutral, and the surface has no defects but those named."}, "known_errors": ["Against 5 measured barriers along steps, r²SCAN+rVV10's median error is 35% (0.27 eV), and against 10 measured Ehrlich–Schwoebel barriers it is 0.15 eV (120% of their mean size), with 0.68 eV the worst. PBEsol's are 39% and 136%, and RPBE's 30% and 98%. Always guessing the median measured value would err by 18% and 0.05 eV (44%), so both miss our marks. It was noticed afterwards that one measured descent probably counts from a trap at the step's brink. Counted so, r²SCAN+rVV10's median error falls to 0.10 eV (85%), which still misses. Real steps have kinks, at which descent can be easier. On flat faces, mostly of metals, r²SCAN+rVV10's barriers have a median error of 26% against 87 measurements, which misses our mark of 20%.", "Against 26 measured adsorption energies of metal atoms, nearly all on metals, r²SCAN+rVV10's median error is 26% (0.53 eV; always guessing the measured median gives 15%), and it binds too strongly in 21. That misses our mark of 10%.", "A harder search from other starts, begun on another potential, was made for 7 random cases of this sort (1 slower one had not ended, and may do worse). It changed none of 27 barriers by over 0.03 eV, and 1 more had a value in only one of the searches. Rearranged structures are only met by chance, and it met one over 0.1 eV below the usual search's lowest in none of those cases.", "In 4 random cases at steps, one more layer with a finer k-mesh and more vacuum changed barriers by a mean of 0.02 eV (4% of their mean size) and at most 0.05 eV, and adsorption energies by a mean of 0.01 eV (1% or less of their mean size) and at most 0.01 eV. It changed one case's Ehrlich–Schwoebel barriers by more, from +0.09 to -0.06 eV by a hop, and from -0.07 to -0.16 by exchange. Wider terraces weren't tried. "], "meanings": "An adsorption energy is from the clean slab and the free atom, and is negative where the atom binds. The terrace's hop runs along the step, between the first and second rows behind the edge's own. A barrier for descending counts from the lowest site at the brink, or from the terrace's if the brink has none. An Ehrlich–Schwoebel barrier is the descent's saddle less that of the terrace's hop. In an exchange the adatom takes the place of an atom of the edge, and pushes it out to the step's foot. Exchange on the terrace and along the foot isn't covered, though on some (100) faces it is the terrace's easier move.", "energies_eV": {"barrier for hopping on the terrace": {"r²SCAN+rVV10": 0.086, "PBEsol": 0.11, "RPBE": 0.087}, "adsorption energy in the rearranged structure": {"r²SCAN+rVV10": -7.714}}, "not_found": ["r²SCAN+rVV10 has no barrier for hopping along the step's foot, as its search found no stable site or no path for that.", "r²SCAN+rVV10 has no barrier for descending by a hop, as its search found no stable site or no path for that."], "rates_per_second": {"about": "At 25, 100, 250 and 400 °C, for crossing one copy of that saddle from the site that its barrier counts from, by transition-state theory with no tunnelling or recrossing. The prefactors haven't been checked against measurements, and an error of 0.1 eV in a barrier changes a rate 49-fold at 25 °C and 5.6-fold at 400 °C.", "hopping on the terrace": {"prefactor": "6.2e12, 7.8e12, 1.1e13, 1.4e13 (assumed to be kT/h, so these rates may be tenfold off or more)", "note": "The barrier is under 3 kT from 100 °C in r²SCAN+rVV10 and RPBE, and from 250 °C in PBEsol. The motion is then no longer by separate hops, and the rate is only a scale.", "r²SCAN+rVV10": "2.2e11, 5.4e11, 1.6e12, 3.2e12", "PBEsol": "8.6e10, 2.5e11, 9.5e11, 2.1e12", "RPBE": "2.1e11, 5.2e11, 1.6e12, 3.1e12", "fastest_over_slowest": "2.5, 2.1, 1.7, 1.5"}}, "sites_and_saddles_in_r²SCAN+rVV10": {"terrace site": {"nearest_neighbours_A": "2 Au at 2.55, 1 Au at 2.75, 1 Au at 2.77", "distance_beyond_the_edge's_row_A": -4.89, "height_over_the_edge's_row_A": 1.96, "most_displaced_atom_of_the_slab": "Au, by 0.38 Å", "adatom's_Bader_charge_e": 1.62, "adatom's_Hirshfeld_moment_muB": 0.17, "cell's_moment_muB": 0.22, "change_in_the_work_function_eV": -0.91, "atoms_around_the_adatom_A": "Zr 0.00 0.00 0.00; Au 1.72 0.35 -1.85; Au -1.72 0.35 -1.85; Au 0.00 2.57 -0.98; Au 0.00 -2.02 -1.89; Au 2.94 -2.11 -2.14; Au -2.95 -2.10 -2.14; Au 2.95 2.74 -1.24; Au -2.96 2.74 -1.24; Au 0.00 1.66 -3.90"}, "saddle on the terrace": {"energy_over_the_terrace_site_eV": 0.086, "nearest_neighbours_A": "1 Au at 2.53, 1 Au at 2.58, 1 Au at 2.68, 1 Au at 2.83", "distance_beyond_the_edge's_row_A": -2.64, "height_over_the_edge's_row_A": 1.78, "most_displaced_atom_of_the_slab": "Au, by 0.62 Å", "adatom's_Bader_charge_e": 1.65, "adatom's_Hirshfeld_moment_muB": 0.0, "change_in_the_work_function_eV": -0.89, "adatom's_rough_share_of_the_motion_along_the_path": 0.35, "atoms_around_the_adatom_A": "Zr 0.00 0.00 0.00; Au -1.50 0.63 -1.93; Au 2.12 0.41 -1.41; Au 0.44 -1.95 -1.78; Au 0.38 2.59 -1.08; Au -2.46 -1.95 -1.82; Au -2.63 3.00 -1.21"}, "rearranged structure": {"energy_over_the_terrace_site_eV": -2.934, "nearest_neighbours_A": "1 Au at 2.86, 1 Au at 2.87, 1 Au at 2.88, 1 Au at 2.91, 1 Au at 2.93, 1 Au at 2.94, 1 Au at 2.97, 2 Au at 2.98, 1 Au at 3.02, 1 Au at 3.07, 1 Au at 3.33", "distance_beyond_the_edge's_row_A": 1.24, "height_over_the_edge's_row_A": -2.02, "most_displaced_atom_of_the_slab": "Au, by 3.00 Å, with its neighbours 1 Au at 2.66, 1 Au at 2.76, 1 Au at 2.79, 1 Au at 2.80, 1 Au at 2.86, 1 Au at 2.87, 1 Au at 2.90, 1 Au at 2.94, 1 Zr at 2.94, 1 Au at 3.06 Å", "adatom's_Bader_charge_e": 1.93, "adatom's_Hirshfeld_moment_muB": 0.0, "change_in_the_work_function_eV": -0.01, "atoms_around_the_adatom_A": "Zr 0.00 0.00 0.00; Au -1.26 -1.59 2.01; Au 1.53 -1.53 1.89; Au -1.31 2.55 0.31; Au 2.91 0.10 0.05; Au 1.51 2.49 0.33; Au -2.90 -0.15 -0.44; Au -1.36 1.17 -2.36; Au -1.36 -2.56 -0.70; Au 1.52 1.13 -2.31; Au 1.54 -2.49 -0.74; Au 0.06 -1.26 -2.80; Au -2.53 0.81 2.02; Au 0.07 3.64 -1.99"}}, "clean_surface": {"work_function_eV": {"r²SCAN+rVV10": 5.19, "PBEsol": 5.21, "RPBE": 4.96}}, "free_atom": {"moment_muB": {"r²SCAN+rVV10": 4.0, "PBEsol": 4.0, "RPBE": 2.0}, "note": "Each is that method's lowest state, while the real atom has 2 unpaired electrons (by ASE's table)."}, "run_times": ["r²SCAN+rVV10 relaxation of a bulk metal in the DFT code (1 atoms): 8 s on 8 vCPUs (AMD EPYC).", "r²SCAN+rVV10 relaxation of a clean slab (96 atoms): 1,033 s on 16 vCPUs (Intel Xeon).", "search for sites and paths on the learned potential PET-MAD-S v1.6.0 (97 atoms): 474 s on 8 vCPUs (AMD EPYC).", "r²SCAN+rVV10 single points that steer the search in the DFT code, 6 runs (97 atoms): 15 to 33 s each on one H100.", "search for sites and paths on the learned potential PET-MAD-S v1.6.0, corrected to the DFT points so far, 6 runs (97 atoms): 172 to 740 s each on 8 vCPUs (AMD EPYC, Intel Xeon).", "r²SCAN+rVV10 points that settle a minimum, and its search for lower states, in the DFT code, 3 runs (97 atoms): 50 to 74 s each on one H100.", "r²SCAN+rVV10 points that settle a saddle, and its search for lower states, in the DFT code, 4 runs (97 atoms): 72 to 149 s each on one H100.", "r²SCAN+rVV10 single point of a clean slab, with the search for lower states, in the DFT code (96 atoms): 1,670 s on 16 vCPUs (Intel Xeon).", "r²SCAN+rVV10 states of a free atom in the DFT code (1 atoms): 291 s on 8 vCPUs (AMD EPYC).", "PBEsol relaxation of a bulk metal in the DFT code (1 atoms): 7 s on 8 vCPUs (AMD EPYC).", "PBEsol relaxation of a clean slab, 2 runs (96 atoms): 101 to 1,015 s each on 16 vCPUs (Intel Xeon, Intel Xeon 6975P-C).", "PBEsol single point of a clean slab, with the search for lower states, in the DFT code (96 atoms): 1,478 s on 16 vCPUs (Intel Xeon).", "PBEsol states of a free atom in the DFT code (1 atoms): 100 s on 8 vCPUs (AMD EPYC).", "PBEsol points that settle a minimum, and its search for lower states, in the DFT code (97 atoms): 53 s on one H100.", "PBEsol points that settle a saddle, and its search for lower states, in the DFT code, 2 runs (97 atoms): 84 to 117 s each on one H100.", "RPBE relaxation of a bulk metal in the DFT code (1 atoms): 7 s on 8 vCPUs (AMD EPYC).", "RPBE relaxation of a clean slab, 2 runs (96 atoms): 78 to 1,030 s each on 16 vCPUs (AMD EPYC, Intel Xeon Platinum 8488C).", "RPBE single point of a clean slab, with the search for lower states, in the DFT code (96 atoms): 596 s on 16 vCPUs (Intel Xeon).", "RPBE states of a free atom in the DFT code (1 atoms): 22 s on 8 vCPUs (AMD EPYC).", "RPBE points that settle a minimum, and its search for lower states, in the DFT code (97 atoms): 66 s on one H100.", "RPBE points that settle a saddle, and its search for lower states, in the DFT code, 2 runs (97 atoms): 118 s each on one H100."]}